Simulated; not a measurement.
{"formula": "CeB6", "space_group": "Pm-3m", "property": "Bader charges", "method": {"name": "r²SCAN, with Bader's analysis of the density", "program": "our DFT code", "known_error": "In our tests on over 100 crystals, our DFT code's and VASP's mean charges of an element differed by 0.01 e in the median, and by about 0.3 e at most, in perchlorates, where our DFT code's match a calculation with all the electrons."}, "notes": ["A Bader charge is not an oxidation state: in a salt it's usually smaller, and in an alloy it also counts how the atoms share the space.", "Our own script averages the atoms' charges, and gives any maximum of the density on a bond between two like atoms of a non-metal or metalloid to those atoms.", "Electrons between the atoms, as in an electride, count as an atom's unless the density has a maximum there.", "The remaining notes are on the crystal's structure and ground state.", "r²SCAN leaves the 4f electron of trivalent Ce at the Fermi level, which can make an insulator a metal. A partly filled 4f shell has several states in r²SCAN, and a calculation can end in one that is up to 0.1 eV per atom above the lowest.", "r²SCAN can give a metal moments that are too large, or that the real one lacks, and can choose the wrong order."], "caution": "The crystal's structure or ground state is in some doubt; see the notes after the results.", "structure": {"cell": {"a": 4.127}, "sites": [["Ce", "1a", 0, 0, 0], ["B", "6f", 0.1993, 0.5, 0.5]], "relaxed_in": "r²SCAN", "starting_structure": "a measured one from the Crystallography Open Database"}, "values": {"mean_charges_e": {"Ce": 1.74, "B": -0.29}, "mean_basin_volumes_Å3": {"Ce": 19.1, "B": 8.5}}, "ground_state": {"method": "r²SCAN", "program": "our DFT code", "energy_above_hull_meV_per_atom": 0, "magnetic_order": "antiferromagnetic", "kind_of_order_is_decided_in_this_method": false}, "notes_on_the_results": {"notes": ["The remaining notes are on the crystal's structure and ground state.", "The magnetic order is undecided, since the states that were compared may fill their orbitals differently."]}, "run_times": {"this_property": ["Our DFT code, r²SCAN single point with Bader charges (14 atoms, 576 k-points, spin-polarised): 34 s on 16 vCPUs (AMD EPYC)."]}}